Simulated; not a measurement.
{"series": "A free film of a compound in the phase monoclinic (P2₁/c) with (-111) faces, 6 layers of cations thick, at its crystal's own lattice, with 2 × (H2O taken up) on each face of the cell, doped with 1 × (1 Sr for the host's cation and 1 O vacancy) in the cell", "what_changes": "the compound", "about": "These values are gathered from the members' own records, and the series may have further members that aren't given here. A pair of members is compared in the methods that have both. The methods disagree on it if two put it in opposite orders, each by more than any stated margin, and it's otherwise too close to tell if one is within that margin. Signs are counted likewise. A percentage is null where the mean size is within the margin. Agreement between methods doesn't show that they're right.", "quantities": [{"quantity": "the segregation energy from the middle to the top layer, in eV for each atom of the first-named dopant", "methods_and_checks": ["Single points, in VASP unless another code is named, on r²SCAN+rVV10 structures that the learned potential PET-MAD searched, at 0 K with static nuclei. One-shot HSE06 is HSE06's energy and levels on r²SCAN+rVV10's orbitals, without self-consistency. Each member is in the lowest form that was found to keep its phase and its dopants' depth, and their sites in those needn't be alike. r²SCAN+rVV10's segregation energies, against 4 estimated from annealed surfaces (Y in ZrO2 and Al2O3, Ca in MgO and Mg in Al2O3): 143% off on average (our mark is 50%), and 3 are too large in size; 4 of 4 have the right sign. This missed our marks. Their trends across dopants, and the solution energies, are unchecked. A search with twice the effort, from another seed, found a lower form, by over 0.05 eV a cell, in 3 of 35 of the dopants' depths that keep their phase. The largest gain was 1.05 eV a cell, or 70% of their mean solution energy."], "members": [{"member": "ZrO2", "note": "Its record lists doubts.", "r²SCAN+rVV10": -2.15, "r²SCAN": -2.061, "PBEsol": -1.902, "LDA": -2.054, "one-shot HSE06": -2.032}, {"member": "Hf0.5Zr0.5O2", "r²SCAN+rVV10": -2.23, "r²SCAN": -2.147, "PBEsol": -1.963, "LDA": -2.099, "one-shot HSE06": -2.072}], "agreement": {"margin": 0.03, "all methods": {"on_each_member's_sign": {"agree": 2, "disagree": 0}, "on_each_pair's_order": {"agree": 1, "disagree": 0}}, "r²SCAN against r²SCAN+rVV10": {"on_each_member's_sign": {"agree": 2, "disagree": 0}, "on_each_pair's_order": {"agree": 1, "disagree": 0}, "mean_difference": 0.086, "mean_absolute_difference_as_percent_of_the_mean_size": 3.9, "mean_absolute_difference_in_changes_between_members_as_percent_of_their_mean_size": 7.5}, "PBEsol against r²SCAN+rVV10": {"on_each_member's_sign": {"agree": 2, "disagree": 0}, "on_each_pair's_order": {"agree": 1, "disagree": 0}, "mean_difference": 0.257, "mean_absolute_difference_as_percent_of_the_mean_size": 11.8, "mean_absolute_difference_in_changes_between_members_as_percent_of_their_mean_size": 23.7}, "LDA against r²SCAN+rVV10": {"on_each_member's_sign": {"agree": 2, "disagree": 0}, "on_each_pair's_order": {"agree": 1, "disagree": 0}, "mean_difference": 0.113, "mean_absolute_difference_as_percent_of_the_mean_size": 5.2, "mean_absolute_difference_in_changes_between_members_as_percent_of_their_mean_size": 43.7}, "one-shot HSE06 against r²SCAN+rVV10": {"on_each_member's_sign": {"agree": 2, "disagree": 0}, "on_each_pair's_order": {"agree": 1, "disagree": 0}, "mean_difference": 0.138, "mean_absolute_difference_as_percent_of_the_mean_size": 6.3, "mean_absolute_difference_in_changes_between_members_as_percent_of_their_mean_size": 50.0}}}, {"quantity": "the segregation energy from the middle to the second layer, in eV for each atom of the first-named dopant", "methods_and_checks": ["Single points, in VASP unless another code is named, on r²SCAN+rVV10 structures that the learned potential PET-MAD searched, at 0 K with static nuclei. One-shot HSE06 is HSE06's energy and levels on r²SCAN+rVV10's orbitals, without self-consistency. Each member is in the lowest form that was found to keep its phase and its dopants' depth, and their sites in those needn't be alike. r²SCAN+rVV10's segregation energies, against 4 estimated from annealed surfaces (Y in ZrO2 and Al2O3, Ca in MgO and Mg in Al2O3): 143% off on average (our mark is 50%), and 3 are too large in size; 4 of 4 have the right sign. This missed our marks. Their trends across dopants, and the solution energies, are unchecked. A search with twice the effort, from another seed, found a lower form, by over 0.05 eV a cell, in 3 of 35 of the dopants' depths that keep their phase. The largest gain was 1.05 eV a cell, or 70% of their mean solution energy."], "members": [{"member": "ZrO2", "note": "Its record lists doubts.", "r²SCAN+rVV10": -0.211, "r²SCAN": -0.181, "PBEsol": -0.249, "LDA": -0.334, "one-shot HSE06": -0.228}, {"member": "Hf0.5Zr0.5O2", "r²SCAN+rVV10": -0.188, "r²SCAN": -0.146, "PBEsol": -0.214, "LDA": -0.303, "one-shot HSE06": -0.173}], "agreement": {"margin": 0.03, "all methods": {"on_each_member's_sign": {"agree": 2, "disagree": 0}, "on_each_pair's_order": {"agree": 0, "disagree": 0, "too_close_to_tell": 1}}, "r²SCAN against r²SCAN+rVV10": {"on_each_member's_sign": {"agree": 2, "disagree": 0}, "on_each_pair's_order": {"agree": 0, "disagree": 0, "too_close_to_tell": 1}, "mean_difference": 0.036, "mean_absolute_difference_as_percent_of_the_mean_size": 18.0, "mean_absolute_difference_in_changes_between_members_as_percent_of_their_mean_size": null}, "PBEsol against r²SCAN+rVV10": {"on_each_member's_sign": {"agree": 2, "disagree": 0}, "on_each_pair's_order": {"agree": 0, "disagree": 0, "too_close_to_tell": 1}, "mean_difference": -0.032, "mean_absolute_difference_as_percent_of_the_mean_size": 16.0, "mean_absolute_difference_in_changes_between_members_as_percent_of_their_mean_size": null}, "LDA against r²SCAN+rVV10": {"on_each_member's_sign": {"agree": 2, "disagree": 0}, "on_each_pair's_order": {"agree": 0, "disagree": 0, "too_close_to_tell": 1}, "mean_difference": -0.119, "mean_absolute_difference_as_percent_of_the_mean_size": 59.6, "mean_absolute_difference_in_changes_between_members_as_percent_of_their_mean_size": null}, "one-shot HSE06 against r²SCAN+rVV10": {"on_each_member's_sign": {"agree": 2, "disagree": 0}, "on_each_pair's_order": {"agree": 0, "disagree": 0, "too_close_to_tell": 1}, "mean_difference": -0.001, "mean_absolute_difference_as_percent_of_the_mean_size": 8.0, "mean_absolute_difference_in_changes_between_members_as_percent_of_their_mean_size": null}}}, {"quantity": "the segregation energy from the second to the top layer, in eV for each atom of the first-named dopant", "methods_and_checks": ["Single points, in VASP unless another code is named, on r²SCAN+rVV10 structures that the learned potential PET-MAD searched, at 0 K with static nuclei. One-shot HSE06 is HSE06's energy and levels on r²SCAN+rVV10's orbitals, without self-consistency. Each member is in the lowest form that was found to keep its phase and its dopants' depth, and their sites in those needn't be alike. r²SCAN+rVV10's segregation energies, against 4 estimated from annealed surfaces (Y in ZrO2 and Al2O3, Ca in MgO and Mg in Al2O3): 143% off on average (our mark is 50%), and 3 are too large in size; 4 of 4 have the right sign. This missed our marks. Their trends across dopants, and the solution energies, are unchecked. A search with twice the effort, from another seed, found a lower form, by over 0.05 eV a cell, in 3 of 35 of the dopants' depths that keep their phase. The largest gain was 1.05 eV a cell, or 70% of their mean solution energy."], "members": [{"member": "ZrO2", "note": "Its record lists doubts.", "r²SCAN+rVV10": -1.94, "r²SCAN": -1.881, "PBEsol": -1.654, "LDA": -1.72, "one-shot HSE06": -1.804}, {"member": "Hf0.5Zr0.5O2", "r²SCAN+rVV10": -2.043, "r²SCAN": -2.001, "PBEsol": -1.75, "LDA": -1.796, "one-shot HSE06": -1.9}], "agreement": {"margin": 0.03, "all methods": {"on_each_member's_sign": {"agree": 2, "disagree": 0}, "on_each_pair's_order": {"agree": 1, "disagree": 0}}, "r²SCAN against r²SCAN+rVV10": {"on_each_member's_sign": {"agree": 2, "disagree": 0}, "on_each_pair's_order": {"agree": 1, "disagree": 0}, "mean_difference": 0.0505, "mean_absolute_difference_as_percent_of_the_mean_size": 2.5, "mean_absolute_difference_in_changes_between_members_as_percent_of_their_mean_size": 16.5}, "PBEsol against r²SCAN+rVV10": {"on_each_member's_sign": {"agree": 2, "disagree": 0}, "on_each_pair's_order": {"agree": 1, "disagree": 0}, "mean_difference": 0.29, "mean_absolute_difference_as_percent_of_the_mean_size": 14.5, "mean_absolute_difference_in_changes_between_members_as_percent_of_their_mean_size": 6.8}, "LDA against r²SCAN+rVV10": {"on_each_member's_sign": {"agree": 2, "disagree": 0}, "on_each_pair's_order": {"agree": 1, "disagree": 0}, "mean_difference": 0.234, "mean_absolute_difference_as_percent_of_the_mean_size": 11.7, "mean_absolute_difference_in_changes_between_members_as_percent_of_their_mean_size": 26.2}, "one-shot HSE06 against r²SCAN+rVV10": {"on_each_member's_sign": {"agree": 2, "disagree": 0}, "on_each_pair's_order": {"agree": 1, "disagree": 0}, "mean_difference": 0.14, "mean_absolute_difference_as_percent_of_the_mean_size": 7.0, "mean_absolute_difference_in_changes_between_members_as_percent_of_their_mean_size": 6.8}}}, {"quantity": "the solution energy in the middle, against the dopants' and the host's own compounds, in eV for each atom of the first-named dopant", "methods_and_checks": ["Single points, in VASP unless another code is named, on r²SCAN+rVV10 structures that the learned potential PET-MAD searched, at 0 K with static nuclei. One-shot HSE06 is HSE06's energy and levels on r²SCAN+rVV10's orbitals, without self-consistency. Each member is in the lowest form that was found to keep its phase and its dopants' depth, and their sites in those needn't be alike. r²SCAN+rVV10's segregation energies, against 4 estimated from annealed surfaces (Y in ZrO2 and Al2O3, Ca in MgO and Mg in Al2O3): 143% off on average (our mark is 50%), and 3 are too large in size; 4 of 4 have the right sign. This missed our marks. Their trends across dopants, and the solution energies, are unchecked. A search with twice the effort, from another seed, found a lower form, by over 0.05 eV a cell, in 3 of 35 of the dopants' depths that keep their phase. The largest gain was 1.05 eV a cell, or 70% of their mean solution energy."], "members": [{"member": "ZrO2", "note": "Its record lists doubts.", "r²SCAN+rVV10": 1.513, "r²SCAN": 1.464, "PBEsol": 1.371, "LDA": 1.415, "one-shot HSE06": 1.451}, {"member": "Hf0.5Zr0.5O2", "r²SCAN+rVV10": 1.658, "r²SCAN": 1.604, "PBEsol": 1.49, "LDA": 1.521, "one-shot HSE06": 1.56}], "agreement": {"margin": 0.03, "all methods": {"on_each_member's_sign": {"agree": 2, "disagree": 0}, "on_each_pair's_order": {"agree": 1, "disagree": 0}}, "r²SCAN against r²SCAN+rVV10": {"on_each_member's_sign": {"agree": 2, "disagree": 0}, "on_each_pair's_order": {"agree": 1, "disagree": 0}, "mean_difference": -0.0515, "mean_absolute_difference_as_percent_of_the_mean_size": 3.2, "mean_absolute_difference_in_changes_between_members_as_percent_of_their_mean_size": 3.4}, "PBEsol against r²SCAN+rVV10": {"on_each_member's_sign": {"agree": 2, "disagree": 0}, "on_each_pair's_order": {"agree": 1, "disagree": 0}, "mean_difference": -0.155, "mean_absolute_difference_as_percent_of_the_mean_size": 9.8, "mean_absolute_difference_in_changes_between_members_as_percent_of_their_mean_size": 17.9}, "LDA against r²SCAN+rVV10": {"on_each_member's_sign": {"agree": 2, "disagree": 0}, "on_each_pair's_order": {"agree": 1, "disagree": 0}, "mean_difference": -0.117, "mean_absolute_difference_as_percent_of_the_mean_size": 7.4, "mean_absolute_difference_in_changes_between_members_as_percent_of_their_mean_size": 26.9}, "one-shot HSE06 against r²SCAN+rVV10": {"on_each_member's_sign": {"agree": 2, "disagree": 0}, "on_each_pair's_order": {"agree": 1, "disagree": 0}, "mean_difference": -0.08, "mean_absolute_difference_as_percent_of_the_mean_size": 5.0, "mean_absolute_difference_in_changes_between_members_as_percent_of_their_mean_size": 24.8}}}, {"quantity": "the solution energy in the top layer, against the dopants' and the host's own compounds, in eV for each atom of the first-named dopant", "methods_and_checks": ["Single points, in VASP unless another code is named, on r²SCAN+rVV10 structures that the learned potential PET-MAD searched, at 0 K with static nuclei. One-shot HSE06 is HSE06's energy and levels on r²SCAN+rVV10's orbitals, without self-consistency. Each member is in the lowest form that was found to keep its phase and its dopants' depth, and their sites in those needn't be alike. r²SCAN+rVV10's segregation energies, against 4 estimated from annealed surfaces (Y in ZrO2 and Al2O3, Ca in MgO and Mg in Al2O3): 143% off on average (our mark is 50%), and 3 are too large in size; 4 of 4 have the right sign. This missed our marks. Their trends across dopants, and the solution energies, are unchecked. A search with twice the effort, from another seed, found a lower form, by over 0.05 eV a cell, in 3 of 35 of the dopants' depths that keep their phase. The largest gain was 1.05 eV a cell, or 70% of their mean solution energy."], "members": [{"member": "ZrO2", "note": "Its record lists doubts.", "r²SCAN+rVV10": -0.637, "r²SCAN": -0.597, "PBEsol": -0.531, "LDA": -0.639, "one-shot HSE06": -0.581}, {"member": "Hf0.5Zr0.5O2", "r²SCAN+rVV10": -0.573, "r²SCAN": -0.542, "PBEsol": -0.474, "LDA": -0.578, "one-shot HSE06": -0.513}], "agreement": {"margin": 0.03, "all methods": {"on_each_member's_sign": {"agree": 2, "disagree": 0}, "on_each_pair's_order": {"agree": 1, "disagree": 0}}, "r²SCAN against r²SCAN+rVV10": {"on_each_member's_sign": {"agree": 2, "disagree": 0}, "on_each_pair's_order": {"agree": 1, "disagree": 0}, "mean_difference": 0.0355, "mean_absolute_difference_as_percent_of_the_mean_size": 5.9, "mean_absolute_difference_in_changes_between_members_as_percent_of_their_mean_size": 14.1}, "PBEsol against r²SCAN+rVV10": {"on_each_member's_sign": {"agree": 2, "disagree": 0}, "on_each_pair's_order": {"agree": 1, "disagree": 0}, "mean_difference": 0.102, "mean_absolute_difference_as_percent_of_the_mean_size": 16.9, "mean_absolute_difference_in_changes_between_members_as_percent_of_their_mean_size": 10.9}, "LDA against r²SCAN+rVV10": {"on_each_member's_sign": {"agree": 2, "disagree": 0}, "on_each_pair's_order": {"agree": 1, "disagree": 0}, "mean_difference": -0.0035, "mean_absolute_difference_as_percent_of_the_mean_size": 0.6, "mean_absolute_difference_in_changes_between_members_as_percent_of_their_mean_size": 4.7}, "one-shot HSE06 against r²SCAN+rVV10": {"on_each_member's_sign": {"agree": 2, "disagree": 0}, "on_each_pair's_order": {"agree": 1, "disagree": 0}, "mean_difference": 0.058, "mean_absolute_difference_as_percent_of_the_mean_size": 9.6, "mean_absolute_difference_in_changes_between_members_as_percent_of_their_mean_size": 6.2}}}, {"quantity": "the change in the top's vacuum level over the bottom's, with the dopants in the top layer, in eV", "methods_and_checks": ["Single points, in VASP unless another code is named, on r²SCAN+rVV10 structures that the learned potential PET-MAD searched, at 0 K with static nuclei. One-shot HSE06 is HSE06's energy and levels on r²SCAN+rVV10's orbitals, without self-consistency. Each member is in the lowest form that was found to keep its phase and its dopants' depth, and their sites in those needn't be alike. It hasn't been checked against measurements. A search with twice the effort, from another seed, found a lower form, by over 0.05 eV a cell, in 3 of 35 of the dopants' depths that keep their phase. The largest gain was 1.05 eV a cell, or 70% of their mean solution energy. With hydrogen on the faces, the levels depend on which of several nearly tied arrangements is lowest. In 33 of our first 94 watered films with several forms, those within 0.1 eV of each other differed by over 0.5 eV in the vacuum's step, and by up to 1.9 eV, or 30% of an ionisation energy. A doped film often has several nearly tied forms, and which is lowest can change the vacuum's step by 1 eV, or as much as its whole size."], "members": [{"member": "ZrO2", "note": "Its record lists doubts.", "r²SCAN+rVV10": -0.85, "r²SCAN": -0.85, "PBEsol": -0.84, "LDA": -0.83}, {"member": "Hf0.5Zr0.5O2", "r²SCAN+rVV10": -0.76, "r²SCAN": -0.77, "PBEsol": -0.75, "LDA": -0.74}], "agreement": {"margin": 0.05, "all methods": {"on_each_member's_sign": {"agree": 2, "disagree": 0}, "on_each_pair's_order": {"agree": 1, "disagree": 0}}, "r²SCAN against r²SCAN+rVV10": {"on_each_member's_sign": {"agree": 2, "disagree": 0}, "on_each_pair's_order": {"agree": 1, "disagree": 0}, "mean_difference": -0.005, "mean_absolute_difference_as_percent_of_the_mean_size": 0.6, "mean_absolute_difference_in_changes_between_members_as_percent_of_their_mean_size": 11.1}, "PBEsol against r²SCAN+rVV10": {"on_each_member's_sign": {"agree": 2, "disagree": 0}, "on_each_pair's_order": {"agree": 1, "disagree": 0}, "mean_difference": 0.01, "mean_absolute_difference_as_percent_of_the_mean_size": 1.2, "mean_absolute_difference_in_changes_between_members_as_percent_of_their_mean_size": 0.0}, "LDA against r²SCAN+rVV10": {"on_each_member's_sign": {"agree": 2, "disagree": 0}, "on_each_pair's_order": {"agree": 1, "disagree": 0}, "mean_difference": 0.02, "mean_absolute_difference_as_percent_of_the_mean_size": 2.5, "mean_absolute_difference_in_changes_between_members_as_percent_of_their_mean_size": 0.0}}}]}